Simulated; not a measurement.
{"formula": "MgPtTeO6", "space_group": "P-31c", "property": "electric field gradients and quadrupole couplings", "method": {"name": "r²SCAN", "program": "dft", "known_error": "In our tests on 74 crystals, 83 quadrupole couplings of various elements lay typically 10% from the measured ones, and within 25% four times in five, though small ones can be far off."}, "notes": ["The gradients are for atoms at rest. Vzz is the tensor's principal value of largest size. A coupling is the size of eQVzz/h, for the isotope's tabulated quadrupole moment Q (Stone, IAEA, INDC(NDS)-0833, 2021).", "Spin–orbit coupling is left out, which can move the gradients at and beside Pt and Te. In our tests it moved some heavy elements' by next to nothing, and Bi's in Bi₂Se₃ by over half.", "The remaining notes are on the crystal's structure and ground state.", "In our tests on compounds of Rh, Ir, Pd, Pt or Au with oxygen or a halogen, the gap in r²SCAN was typically 30 to 50% narrower than HSE06's, which may itself be too wide."], "values": {"sites": {"Mg": {"Vzz_1e21_V_per_m2": -0.065, "asymmetry": 0.0, "Vzz_axis": "along c", "isotope": "25Mg", "quadrupole_coupling_size_MHz": 0.314, "highest_NQR_line_MHz": 0.094}, "Pt": {"Vzz_1e21_V_per_m2": null}, "Te": {"Vzz_1e21_V_per_m2": 6.87, "asymmetry": 0.0}, "O": {"Vzz_1e21_V_per_m2": -14.8, "asymmetry": 0.4, "isotope": "17O", "quadrupole_coupling_size_MHz": 9.15, "highest_NQR_line_MHz": 2.66}}}, "structure": {"cell": {"a": 5.127, "c": 8.96}, "sites": [["Mg", "2b", 0, 0, 0], ["Pt", "2c", "1/3", "2/3", 0.25], ["Te", "2d", "2/3", "1/3", 0.25], ["O", "12i", 0.0099, 0.354, 0.6326]], "relaxed_in": "r²SCAN", "starting_structure": "a calculated one from the Alexandria database"}, "ground_state": {"method": "r²SCAN", "program": "dft", "energy_above_hull_meV_per_atom": 0, "magnetic_order": "none"}, "notes_on_the_results": {"notes": ["In 10²¹ V/m², Vzz comes out as −2.52 (asymmetry 0.00) at Pt. That isn't given as a value, since it's what is left of large parts that cancel, on which our codes have disagreed."]}, "run_times": {"this_property": ["r²SCAN single point with electric field gradients (18 atoms, 320 k-points): 12 s on 4 vCPUs (AMD EPYC)."]}}